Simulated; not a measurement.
{"material": "PdSn₄ on 6H-SiC(000-1)", "family": "contacts to silicon carbide", "design": {"semiconductor": "6H-SiC", "face": "(000-1)", "contact": "PdSn4"}, "name": "PdSn₄ on 6H-SiC(000-1)", "semiconductor": "6H-SiC", "semiconductor_face": "(000-1)", "contact": "PdSn4", "contact_structure": "relaxed from COD 1536196", "contact_space_group": "Ccce", "spin": "none, so any magnetic order is left out", "terminating_element": null, "segregated_element": null, "method": "Periodic cells of alternating semiconductor and contact, each with two interfaces and its own orientation of the contact, which takes the strain. The learned potential PET-MAD chose each cell's endings and arrangement. Our DFT code then relaxed all but the semiconductor's middle in r²SCAN (PAW, 480 eV). A barrier joins r²SCAN's Fermi level to the bulk's HSE06 band edges through the electrostatic potential in that middle, with spin–orbit coupling in the valence edge. It is the named face's, and the interface energy is the mean of that face's and the opposite one's. The interface energy is against the bulk semiconductor and the strained contact, whose strain energy is the learned potential's, at the chemical potentials given, which are in the middle of any range that is left free, and against the pure element for any added atoms. That with no reservoir has each cell at the potentials that favour it least, of those that the two crystals allow. A relaxation has settled once its forces are under 0.12 eV/Å and the next step promises under 0.03 eV, or once they are under 0.35 eV/Å and two steps have gained under 0.03 eV.", "check_against_measurements": {"summary": "This method failed its comparison with measurements on such contacts. Against 8 published barriers of cleanly laid or reacted contacts on bare 6H-SiC, it was 0.39 eV off (root mean square), and 0.18 eV too high on average. Seven more, on oxygen-covered 3C-SiC, were 0.71 eV too low. Over all 15, the difference between two contacts was 0.51 eV off, which is worse than the 0.41 eV of predicting none, and had the right sign in only 12 of 23 pairs that differ by 0.2 eV or more. Most compounds, and interface energies, are unchecked. The calculated gaps are 0.11 to 0.14 eV under the measured ones in Hara's thesis (Kyoto University). So these values are this method's, and aren't known to be a real contact's.", "properties": {}}, "notes": ["with one cell, the barrier is that of the arrangement found, and another search could give a different one", "on this polar face the barrier is rough, as the potential's slope in the semiconductor's middle is followed in a straight line to the face", "every interface is clean and at 0 K; the search lets the outer 3 to 4 Å of each crystal mix, which for a reactive metal can take up most or all of the contact, as that may be only 11 Å thick", "the search is short and can miss the lowest arrangement, and the barriers have no image lowering or band bending", "the k-mesh is shifted to leave out the zone's centre, so states at a band's very edge aren't sampled; a negative barrier means that the Fermi level lies in the band, and its size is rough", "VASP supplied the band edges' small steps from the k-mesh to the true extrema, and the spin–orbit shift", "the search could add or remove outer atoms, so the element that meets the contact needn't be the one that usually ends this face"], "electron_barrier_eV": 2.21, "hole_barrier_eV": 0.7, "hse06_band_gap_eV": 2.91, "interface_energy_J_per_m2": 1.43, "interface_energy_with_no_reservoir_J_per_m2": 1.59, "values_are": "means over the cells", "cells_without_a_result": 0, "barrier_standard_error_eV": 0.27, "barrier_standard_error_is": "from the 0.27 eV by which such a contact's cells usually scatter", "chemical_potentials_against_the_elements_eV": {"Si": -0.36, "C": -0.36, "Pd": -0.63, "Sn": -0.16}, "cells": [{"contact_face": "(130)", "contact_strains_percent": [-4.3, -5.9], "area_angstrom2": 65.6, "formula": "C72Pd9Si72Sn28", "electron_barrier_eV": 2.21, "hole_barrier_eV": 0.7, "interface_energy_J_per_m2": 1.43, "rough_electron_barrier_at_the_opposite_face_eV": 1.04, "k_mesh": [4, 4, 1], "largest_force_eV_per_angstrom": 0.111, "relaxation_settled": true, "thickest_mixed_layer_angstrom": 0.0, "contact_atoms": 37, "contact_atoms_over_3.6_angstrom_from_the_semiconductors": 21, "structure_from_the_learned_potential": {"lattice_angstrom": [[6.153, 0.0, 0.0], [0.0, 10.658, 0.0], [-1.498, -1.267, 36.021]], "species": ["Sn", "Sn", "Pd", "Sn", "Sn", "Sn", "Sn", "Pd", "Pd", "Sn", "Sn", "Si", "Si", "Si", "Si", "Si", "Si", "Si", "Si", "C", "C", "C", "C", "C", "C", "C", "C", "Si", "Si", "Si", "Si", "Si", "Si", "Si", "Si", "C", "C", "C", "C", "C", "C", "C", "C", "Si", "Si", "Si", "Si", "Si", "Si", "Si", "Si", "C", "C", "C", "C", "C", "C", "C", "C", "Si", "Si", "Si", "Si", "Si", "Si", "Si", "Si", "C", "C", "C", "C", "C", "C", "C", "C", "Si", "Si", "Si", "Si", "Si", "Si", "Si", "Si", "C", "C", "C", "C", "C", "C", "C", "C", "Si", "Si", "Si", "Si", "Si", "Si", "Si", "Si", "C", "C", "C", "C", "C", "C", "C", "C", "Si", "Si", "Si", "Si", "Si", "Si", "Si", "Si", "C", "C", "C", "C", "C", "C", "C", "C", "Si", "Si", "Si", "Si", "Si", "Si", "Si", "Si", "C", "C", "C", "C", "C", "C", "C", "C", "Si", "Si", "Si", "Si", "Si", "Si", "Si", "Si", "C", "C", "C", "C", "C", "C", "C", "C", "Sn", "Sn", "Sn", "Pd", "Pd", "Sn", "Sn", "Sn", "Pd", "Sn", "Sn", "Sn", "Sn", "Pd", "Sn", "Sn", "Sn", "Sn", "Pd", "Sn", "Sn", "Sn", "Sn", "Pd", "Sn", "Sn"], "cartesian_positions_angstrom": [[4.475, 6.515, -15.351], [1.489, 6.889, -15.272], [0.036, 4.485, -14.858], [0.08, 1.967, -13.218], [3.042, 1.933, -13.26], [4.62, 9.246, -12.957], [1.541, 9.312, -12.973], [3.086, 7.03, -12.934], [6.138, 6.98, -12.96], [4.505, 4.619, -12.832], [1.639, 4.714, -12.797], [3.077, 1.781, -10.452], [3.074, 7.101, -10.466], [6.153, 7.089, -10.475], [-0.002, 1.792, -10.434], [4.621, 9.765, -10.375], [1.541, 9.766, -10.365], [4.618, 4.449, -10.282], [1.534, 4.448, -10.272], [4.616, 0.896, -9.812], [1.537, 0.897, -9.811], [6.157, 8.868, -9.777], [3.08, 8.877, -9.77], [4.612, 6.236, -9.753], [1.537, 6.237, -9.747], [3.077, 3.537, -9.736], [6.151, 3.542, -9.728], [4.616, 0.893, -7.893], [1.539, 0.894, -7.892], [6.155, 8.875, -7.879], [3.078, 8.879, -7.876], [4.615, 6.229, -7.867], [1.539, 6.23, -7.865], [3.077, 3.547, -7.843], [6.153, 3.549, -7.838], [6.154, 0.002, -7.276], [3.078, 0.005, -7.274], [1.54, 8.001, -7.247], [3.077, 5.331, -7.248], [4.615, 2.658, -7.245], [4.616, 8.0, -7.248], [6.153, 5.333, -7.246], [1.539, 2.659, -7.244], [6.154, 5.332, -5.348], [1.54, 7.997, -5.35], [0.001, 0.0, -5.361], [1.54, 2.66, -5.344], [3.078, 5.332, -5.349], [4.616, 7.997, -5.351], [3.078, 10.659, -5.361], [4.616, 2.66, -5.344], [4.616, 6.22, -4.721], [6.154, 8.884, -4.725], [4.616, 0.885, -4.726], [6.154, 3.552, -4.722], [1.539, 6.219, -4.721], [3.078, 8.885, -4.725], [1.539, 0.885, -4.726], [3.078, 3.552, -4.722], [4.615, 6.217, -2.831], [6.153, 8.882, -2.831], [4.615, 0.888, -2.831], [6.153, 3.553, -2.831], [1.538, 6.217, -2.831], [3.077, 8.882, -2.831], [1.538, 0.888, -2.831], [3.077, 3.553, -2.831], [3.077, 7.105, -2.204], [4.615, 9.77, -2.204], [3.077, 1.776, -2.204], [4.615, 4.441, -2.204], [6.153, 7.105, -2.204], [1.538, 9.77, -2.204], [6.153, 1.776, -2.204], [1.538, 4.441, -2.204], [3.077, 7.105, -0.317], [4.615, 9.77, -0.317], [3.077, 1.776, -0.317], [4.615, 4.441, -0.317], [6.153, 7.105, -0.317], [1.538, 9.77, -0.317], [6.153, 1.776, -0.317], [1.538, 4.441, -0.317], [6.153, 5.329, 0.307], [1.538, 7.993, 0.307], [0.0, 0.0, 0.307], [1.538, 2.664, 0.307], [3.077, 5.329, 0.307], [4.615, 7.993, 0.307], [3.077, 10.658, 0.307], [4.615, 2.664, 0.307], [6.153, 5.329, 2.2], [1.538, 7.993, 2.2], [0.0, 0.0, 2.2], [1.538, 2.664, 2.2], [3.077, 5.329, 2.2], [4.615, 7.993, 2.2], [3.077, 10.658, 2.2], [4.615, 2.664, 2.2], [3.077, 7.105, 2.831], [4.615, 9.77, 2.831], [3.077, 1.776, 2.831], [4.615, 4.441, 2.831], [6.153, 7.105, 2.831], [1.538, 9.77, 2.831], [6.153, 1.776, 2.831], [1.538, 4.441, 2.831], [3.076, 7.104, 4.728], [4.616, 9.766, 4.728], [3.076, 1.773, 4.722], [4.615, 4.441, 4.722], [6.154, 7.104, 4.728], [1.538, 9.764, 4.728], [6.154, 1.773, 4.722], [1.538, 4.441, 4.723], [4.615, 6.216, 5.35], [6.153, 8.877, 5.358], [4.614, 0.885, 5.34], [6.153, 3.553, 5.341], [1.538, 6.215, 5.353], [3.078, 8.877, 5.356], [1.538, 0.883, 5.34], [3.077, 3.553, 5.341], [3.078, 3.551, 7.235], [-0.001, 3.55, 7.236], [1.536, 0.875, 7.235], [4.614, 0.878, 7.237], [4.615, 6.216, 7.252], [1.54, 6.217, 7.254], [3.078, 8.878, 7.261], [6.152, 8.879, 7.265], [1.539, 2.656, 7.826], [4.614, 2.657, 7.834], [6.15, 0.001, 7.858], [3.076, 10.656, 7.857], [3.079, 5.327, 7.87], [-0.001, 5.328, 7.867], [1.54, 7.988, 7.878], [4.612, 7.983, 7.886], [1.54, 2.632, 9.717], [4.612, 2.631, 9.737], [3.076, 5.33, 9.787], [0.005, 5.33, 9.782], [6.146, 0.022, 9.79], [3.077, 0.024, 9.781], [1.539, 7.992, 9.8], [4.615, 7.988, 9.812], [-0.001, 3.539, 10.286], [3.077, 3.541, 10.294], [-0.001, 8.887, 10.339], [1.535, 0.888, 10.37], [3.076, 8.888, 10.369], [4.61, 0.892, 10.384], [1.542, 6.213, 10.391], [4.616, 6.199, 10.415], [0.102, 3.208, 12.428], [2.969, 3.314, 12.462], [6.161, 9.162, 12.545], [1.533, 0.885, 12.607], [4.589, 0.94, 12.643], [3.076, 9.336, 12.545], [1.525, 6.137, 12.673], [4.723, 6.047, 12.711], [4.662, 3.318, 14.492], [6.098, 0.83, 14.882], [2.942, 1.3, 14.984], [3.392, 7.618, 14.908], [0.032, 8.457, 15.848], [1.53, 6.199, 16.193], [0.426, 3.699, 16.347], [3.404, 4.288, 16.632], [2.657, 10.276, 17.381], [5.836, 0.405, 17.837], [4.666, 8.727, 18.275], [5.542, 6.198, 17.91], [2.513, 7.137, 18.497], [3.418, 2.456, 18.941], [0.44, 2.952, 19.267], [1.668, 0.565, 19.839], [0.488, 8.802, 20.16], [3.609, 9.588, 20.701]]}, "structure_relaxed_in_r2scan": {"lattice_angstrom": [[6.153, 0.0, 0.0], [0.0, 10.658, 0.0], [-1.542, -1.312, 35.977]], "species": ["Sn", "Sn", "Pd", "Sn", "Sn", "Sn", "Sn", "Pd", "Pd", "Sn", "Sn", "Si", "Si", "Si", "Si", "Si", "Si", "Si", "Si", "C", "C", "C", "C", "C", "C", "C", "C", "Si", "Si", "Si", "Si", "Si", "Si", "Si", "Si", "C", "C", "C", "C", "C", "C", "C", "C", "Si", "Si", "Si", "Si", "Si", "Si", "Si", "Si", "C", "C", "C", "C", "C", "C", "C", "C", "Si", "Si", "Si", "Si", "Si", "Si", "Si", "Si", "C", "C", "C", "C", "C", "C", "C", "C", "Si", "Si", "Si", "Si", "Si", "Si", "Si", "Si", "C", "C", "C", "C", "C", "C", "C", "C", "Si", "Si", "Si", "Si", "Si", "Si", "Si", "Si", "C", "C", "C", "C", "C", "C", "C", "C", "Si", "Si", "Si", "Si", "Si", "Si", "Si", "Si", "C", "C", "C", "C", "C", "C", "C", "C", "Si", "Si", "Si", "Si", "Si", "Si", "Si", "Si", "C", "C", "C", "C", "C", "C", "C", "C", "Si", "Si", "Si", "Si", "Si", "Si", "Si", "Si", "C", "C", "C", "C", "C", "C", "C", "C", "Sn", "Sn", "Sn", "Pd", "Pd", "Sn", "Sn", "Sn", "Pd", "Sn", "Sn", "Sn", "Sn", "Pd", "Sn", "Sn", "Sn", "Sn", "Pd", "Sn", "Sn", "Sn", "Sn", "Pd", "Sn", "Sn"], "cartesian_positions_angstrom": [[4.49, 6.537, -15.337], [1.483, 6.888, -15.278], [0.048, 4.475, -14.895], [0.124, 1.989, -13.116], [3.043, 1.861, -13.176], [4.59, 9.283, -12.974], [1.548, 9.332, -12.976], [3.098, 7.0, -12.912], [6.125, 7.02, -12.966], [4.491, 4.57, -12.877], [1.587, 4.73, -12.806], [3.08, 1.789, -10.436], [3.077, 7.097, -10.462], [6.154, 7.088, -10.487], [-0.006, 1.788, -10.41], [4.624, 9.763, -10.392], [1.54, 9.762, -10.369], [4.619, 4.456, -10.316], [1.522, 4.455, -10.289], [4.614, 0.892, -9.807], [1.538, 0.895, -9.811], [6.157, 8.867, -9.785], [3.082, 8.877, -9.778], [4.616, 6.231, -9.761], [1.54, 6.237, -9.75], [3.073, 3.547, -9.746], [6.144, 3.538, -9.726], [4.614, 0.889, -7.887], [1.538, 0.89, -7.888], [6.156, 8.871, -7.884], [3.079, 8.876, -7.88], [4.616, 6.224, -7.875], [1.54, 6.228, -7.868], [3.076, 3.548, -7.853], [6.149, 3.546, -7.841], [6.153, -0.003, -7.27], [3.076, -0.001, -7.268], [1.54, 7.997, -7.247], [3.078, 5.328, -7.247], [4.611, 2.655, -7.24], [4.617, 7.995, -7.251], [6.154, 5.329, -7.247], [1.538, 2.656, -7.244], [6.154, 5.331, -5.35], [1.539, 7.994, -5.352], [-0.0, -0.002, -5.36], [1.538, 2.66, -5.347], [3.077, 5.33, -5.35], [4.616, 7.994, -5.353], [3.076, 10.656, -5.359], [4.613, 2.66, -5.346], [4.615, 6.218, -4.723], [6.154, 8.882, -4.727], [4.615, 0.885, -4.728], [6.153, 3.552, -4.724], [1.539, 6.219, -4.723], [3.078, 8.883, -4.727], [1.538, 0.886, -4.728], [3.076, 3.552, -4.723], [4.615, 6.217, -2.831], [6.153, 8.882, -2.831], [4.615, 0.888, -2.831], [6.153, 3.553, -2.831], [1.538, 6.217, -2.831], [3.077, 8.882, -2.831], [1.538, 0.888, -2.831], [3.077, 3.553, -2.831], [3.077, 7.105, -2.204], [4.615, 9.77, -2.204], [3.077, 1.776, -2.204], [4.615, 4.441, -2.204], [6.153, 7.105, -2.204], [1.538, 9.77, -2.204], [6.153, 1.776, -2.204], [1.538, 4.441, -2.204], [3.077, 7.105, -0.317], [4.615, 9.77, -0.317], [3.077, 1.776, -0.317], [4.615, 4.441, -0.317], [6.153, 7.105, -0.317], [1.538, 9.77, -0.317], [6.153, 1.776, -0.317], [1.538, 4.441, -0.317], [6.153, 5.329, 0.307], [1.538, 7.993, 0.307], [0.0, 0.0, 0.307], [1.538, 2.664, 0.307], [3.077, 5.329, 0.307], [4.615, 7.993, 0.307], [3.077, 10.658, 0.307], [4.615, 2.664, 0.307], [6.153, 5.329, 2.2], [1.538, 7.993, 2.2], [0.0, 0.0, 2.2], [1.538, 2.664, 2.2], [3.077, 5.329, 2.2], [4.615, 7.993, 2.2], [3.077, 10.658, 2.2], [4.615, 2.664, 2.2], [3.077, 7.105, 2.831], [4.615, 9.77, 2.831], [3.077, 1.776, 2.831], [4.615, 4.441, 2.831], [6.153, 7.105, 2.831], [1.538, 9.77, 2.831], [6.153, 1.776, 2.831], [1.538, 4.441, 2.831], [3.077, 7.104, 4.727], [4.615, 9.765, 4.727], [3.076, 1.774, 4.723], [4.615, 4.441, 4.723], [6.153, 7.104, 4.728], [1.538, 9.765, 4.727], [6.152, 1.774, 4.724], [1.538, 4.442, 4.724], [4.615, 6.215, 5.352], [6.153, 8.876, 5.358], [4.614, 0.882, 5.343], [6.153, 3.553, 5.344], [1.539, 6.216, 5.352], [3.076, 8.877, 5.356], [1.538, 0.883, 5.342], [3.076, 3.554, 5.342], [3.078, 3.549, 7.233], [-0.003, 3.547, 7.236], [1.536, 0.875, 7.234], [4.614, 0.878, 7.237], [4.614, 6.216, 7.248], [1.54, 6.217, 7.248], [3.077, 8.876, 7.257], [6.152, 8.876, 7.26], [1.54, 2.653, 7.836], [4.612, 2.654, 7.844], [6.152, -0.004, 7.86], [3.075, 10.652, 7.86], [3.078, 5.325, 7.869], [0.001, 5.327, 7.866], [1.539, 7.986, 7.884], [4.612, 7.982, 7.888], [1.54, 2.636, 9.726], [4.609, 2.636, 9.744], [3.074, 5.328, 9.777], [0.006, 5.328, 9.769], [6.145, 0.014, 9.778], [3.08, 0.016, 9.773], [1.537, 7.993, 9.799], [4.613, 7.993, 9.804], [-0.002, 3.541, 10.293], [3.074, 3.542, 10.316], [-0.004, 8.89, 10.355], [1.535, 0.886, 10.365], [3.077, 8.89, 10.374], [4.611, 0.889, 10.376], [1.543, 6.212, 10.399], [4.615, 6.202, 10.4], [0.075, 3.245, 12.429], [2.953, 3.424, 12.487], [6.155, 9.168, 12.544], [1.521, 0.927, 12.574], [4.582, 0.933, 12.595], [3.036, 9.317, 12.535], [1.504, 6.148, 12.666], [4.748, 6.04, 12.636], [4.651, 3.275, 14.517], [6.09, 0.853, 14.871], [2.966, 1.217, 14.896], [3.424, 7.491, 14.758], [-0.069, 8.44, 15.882], [1.534, 6.274, 16.194], [0.434, 3.722, 16.321], [3.391, 4.327, 16.602], [2.794, 10.371, 17.416], [5.835, 0.404, 17.779], [4.738, 8.703, 18.351], [5.515, 6.131, 17.864], [2.555, 7.152, 18.484], [3.387, 2.47, 18.85], [0.427, 2.937, 19.2], [1.639, 0.523, 19.746], [0.559, 8.763, 20.182], [3.653, 9.682, 20.738]]}}], "notes_on_the_results": {"notes": ["the search could add or remove atoms at the chemical potentials given, as if from a reservoir, and the interface energy includes what that gained; had the two crystals been their only source, with pure elements left over, the same cells would give 1.59 J/m², or less if those elements reacted in turn"]}, "run_times": ["structure search with the learned potential PET-MAD (181 atoms): 1,142 s on 16 vCPUs (AMD EPYC).", "r²SCAN relaxation in our DFT code (181 atoms): 101 s on 16 vCPUs (AMD EPYC).", "r²SCAN single point in our DFT code (181 atoms): 1,136 s on 16 vCPUs (Intel Xeon)."]}